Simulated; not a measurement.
{"material": "amorphous Si₂₇Sb₈As₇Se₅₈", "family": "infrared chalcogenide glasses", "design": {"base": "Se", "second": "Si", "second_percent": 27, "third": "Sb", "third_percent": 8, "fourth": "As", "fourth_percent": 7}, "nominal_atomic_percent": {"As": 7.0, "Sb": 8.0, "Se": 58.0, "Si": 27.0}, "method": "One cell of this glass, which learned potentials quenched from the melt and DFT then relaxed. One cell's values scatter about the glass's. The melts were cooled under a load, which was chosen to bring six trial glasses near their measured densities. So fast a quench leaves more disorder than a real glass has, and the composition may really crystallise or unmix. VASP then calculated the cells in r²SCAN+rVV10 at one k-point, without spin. A cell counts as relaxed if no force is over 0.15 eV/Å. A learned potential proposes how the ions follow a strain or a field, and directions in which it slides are pinned. That can leave one cell's modulus a fifth too high. The moduli are Voigt's averages, an upper bound. Neighbours are counted within 0.4 Å of the sum of their covalent radii but not across four-membered rings, and their means are over the atoms. The mean bond length averages each kind of bond's median. The formation energy is from the elements' crystals and molecules, whose runs had their own cutoff and k-meshes, with no correction. The electrons' responses are plain r²SCAN's. The spectrum is of independent electrons on a finer mesh, with the empty bands raised by HSE06's shift. Tauc's line is fitted where α is 100,000 to 400,000 per cm. The index is at 1550 nm, from that spectrum alone. The index leaves out the defects' absorption, below the Tauc gap or under 0.25 eV in r²SCAN. A nearly gapless cell's index can be a fifth from the others'.", "check_against_measurements": {"summary": "Against measurements on chalcogenide films and glasses, this method's mean error, and its root-mean-square error in a change, were: density 3% low and 4% (32 cases, and 1 with no value); Young's modulus 14% low and 20% (32 cases); index 7% high and 11% (18 cases); dielectric constant κ 4% high and 24% (8 cases, and 2 with no value); Tauc gap 22% low and 29% (27 cases). Over amorphous materials of all sorts, they were 1% high and 2% for 50 bond lengths, and 1% high and 13% for 53 coordination numbers. Between like materials the Tauc gap did no better than predicting no change. There were too few cases to judge dielectric constant κ. No formation energy or thermal conductivity was compared.", "properties": {"density": {"bar": "met", "least_change_taken_as_resolved": "10%"}, "Young's modulus": {"bar": "missed, with an error in a change of 20%, against a bar of 13% and 44% for predicting no change", "least_change_taken_as_resolved": "22%"}, "refractive index": {"bar": "missed, with an error in a change of 11%, against a bar of 3.5% and 22% for predicting no change", "least_change_taken_as_resolved": "13%"}, "mean bond length": {"bar": "missed, with an error in a change of 2.7% among films, against a bar of 2% and 22% for predicting no change", "least_change_taken_as_resolved": "4%"}, "mean coordination number": {"bar": "missed, with an error in a change of 13% (15% among films), against a bar of 10% and 69% for predicting no change", "least_change_taken_as_resolved": "17%"}}, "failed": {"Tauc gap, between like materials": "an error in a change of 29%, against a bar of 9% and 24% for predicting no change"}}, "atoms_in_the_cell": {"As": 7, "Sb": 7, "Se": 58, "Si": 27}, "density_g_per_cm3": 3.656, "youngs_modulus_gpa": 14.372, "mean_coordination": 2.687, "mean_bond_length_angstrom": 2.354, "formation_energy_ev_per_atom": -0.313, "bulk_modulus_gpa": 12.658, "shear_modulus_gpa": 5.482, "failures": [], "structure_from_the_learned_potential": {"cubic_cell_side_angstrom": 14.36, "positions_angstrom": {"As": [[0.972, 4.842, 2.147], [11.386, 0.549, 2.884], [12.946, 7.427, 9.399], [12.121, 2.699, 1.877], [13.798, 6.48, 3.209], [2.278, 8.428, 0.42], [0.196, 9.173, 10.007]], "Sb": [[9.893, 3.919, 2.65], [9.928, 6.833, 2.393], [1.017, 8.594, 3.316], [12.407, 7.327, 1.071], [5.615, 3.419, 14.326], [12.314, 7.613, 6.727], [13.982, 3.149, 3.717]], "Se": [[13.93, 9.514, 6.014], [0.803, 0.534, 10.644], [13.251, 3.426, 9.274], [6.052, 12.829, 6.395], [0.856, 1.043, 2.824], [9.94, 13.199, 5.879], [4.306, 13.685, 12.422], [6.895, 2.163, 12.45], [4.292, 5.144, 12.871], [2.963, 7.327, 4.316], [8.897, 6.908, 0.0], [6.313, 0.055, 9.607], [4.786, 10.381, 3.382], [8.04, 1.618, 4.748], [5.601, 5.726, 8.819], [13.55, 14.119, 5.947], [1.199, 7.247, 12.891], [2.082, 5.734, 9.515], [7.88, 5.112, 5.653], [4.786, 4.488, 3.465], [9.134, 3.284, 0.238], [9.241, 6.863, 8.416], [5.373, 2.583, 6.983], [3.87, 11.8, 9.222], [11.264, 13.139, 0.231], [13.346, 10.354, 14.036], [6.463, 9.304, 8.088], [2.979, 9.006, 7.266], [9.867, 4.68, 11.369], [0.578, 13.633, 13.989], [12.321, 5.218, 13.959], [9.225, 13.779, 11.843], [4.437, 0.971, 3.862], [4.045, 8.458, 10.954], [12.317, 1.603, 12.452], [13.991, 5.665, 6.681], [3.678, 2.502, 10.44], [3.167, 10.632, 14.334], [0.607, 12.074, 8.315], [8.255, 10.358, 4.606], [11.416, 8.208, 11.121], [8.402, 3.023, 8.448], [9.797, 10.191, 12.797], [11.328, 0.609, 8.793], [2.216, 3.76, 5.678], [7.072, 10.127, 0.767], [0.799, 3.882, 12.568], [7.373, 13.217, 2.807], [3.399, 2.029, 14.315], [11.125, 2.74, 6.002], [7.593, 7.633, 11.384], [4.466, 7.505, 0.785], [9.636, 11.489, 9.223], [13.771, 12.005, 2.917], [12.577, 12.327, 11.127], [6.603, 10.952, 11.59], [2.501, 12.268, 4.878], [2.86, 0.424, 7.226]], "Si": [[0.957, 9.871, 7.858], [6.93, 10.974, 2.874], [10.065, 5.097, 13.619], [10.61, 13.421, 10.038], [8.905, 3.135, 6.23], [2.601, 5.118, 3.857], [13.368, 12.391, 0.733], [9.604, 6.826, 10.666], [7.896, 12.631, 4.953], [14.052, 2.443, 11.204], [3.016, 3.316, 12.476], [7.131, 7.399, 9.145], [5.37, 12.662, 10.698], [6.769, 4.312, 7.503], [13.526, 14.181, 3.669], [4.873, 9.702, 1.214], [1.273, 13.3, 6.483], [5.249, 1.101, 11.33], [13.668, 14.165, 12.176], [11.622, 11.489, 13.091], [4.362, 9.618, 8.984], [10.211, 0.912, 4.899], [4.245, 2.921, 5.04], [4.109, 13.806, 5.548], [8.73, 11.635, 11.302], [14.264, 5.419, 8.951], [1.907, 7.677, 10.744]]}}, "structure_relaxed_by_dft": {"cubic_cell_side_angstrom": 14.503, "positions_angstrom": {"As": [[1.067, 4.808, 2.052], [11.455, 0.619, 2.989], [13.087, 7.575, 9.459], [12.167, 2.742, 1.84], [14.111, 6.673, 2.732], [3.069, 7.577, 0.478], [0.15, 9.332, 10.059]], "Sb": [[10.051, 4.191, 2.579], [10.461, 7.058, 2.0], [1.521, 8.531, 2.601], [12.836, 7.201, 0.417], [5.602, 3.462, 0.024], [12.388, 7.768, 6.806], [14.054, 3.276, 3.639]], "Se": [[14.033, 9.588, 6.067], [0.874, 0.578, 10.83], [13.288, 3.489, 9.491], [6.002, 12.981, 6.545], [0.729, 1.14, 2.721], [9.83, 13.671, 6.206], [4.303, 13.829, 12.581], [6.892, 2.153, 12.678], [4.344, 5.214, 13.044], [2.602, 7.306, 4.601], [9.148, 7.004, 14.277], [6.321, 0.061, 9.781], [4.93, 10.493, 3.509], [8.117, 1.845, 4.602], [5.594, 5.806, 8.885], [13.714, 14.377, 5.985], [0.954, 7.588, 12.896], [1.955, 5.888, 9.465], [7.798, 5.257, 5.686], [4.735, 4.418, 3.532], [9.104, 3.401, 0.274], [9.245, 6.94, 8.428], [5.359, 2.615, 7.028], [3.854, 11.89, 9.446], [11.403, 13.376, 0.261], [13.344, 10.462, 14.34], [6.435, 9.419, 8.195], [2.942, 9.238, 7.291], [9.744, 4.634, 11.353], [0.617, 13.642, 14.109], [12.401, 4.896, 13.83], [9.365, 13.997, 11.953], [4.388, 0.926, 3.976], [3.994, 8.431, 10.937], [12.556, 1.611, 12.662], [13.81, 5.604, 6.77], [3.729, 2.542, 10.589], [3.779, 9.861, 14.444], [0.533, 12.216, 8.377], [8.398, 10.67, 4.92], [11.521, 8.09, 11.191], [8.388, 3.102, 8.41], [9.885, 10.395, 12.941], [11.556, 0.597, 8.926], [2.117, 3.744, 5.714], [7.484, 10.144, 1.128], [0.87, 4.07, 12.565], [7.413, 13.407, 2.993], [3.381, 2.072, 14.43], [11.135, 2.915, 6.046], [7.691, 7.752, 11.423], [5.258, 7.181, 1.67], [9.761, 11.662, 9.379], [13.889, 12.223, 2.987], [12.719, 12.458, 11.319], [6.709, 11.14, 11.765], [2.474, 12.393, 4.969], [2.836, 0.402, 7.359]], "Si": [[0.87, 10.009, 7.886], [7.079, 11.136, 3.122], [10.126, 5.06, 13.589], [10.784, 13.581, 10.177], [8.903, 3.302, 6.198], [2.56, 5.148, 3.917], [13.482, 12.549, 0.791], [9.637, 6.81, 10.678], [7.901, 12.918, 5.166], [14.244, 2.505, 11.365], [3.045, 3.396, 12.607], [7.139, 7.49, 9.202], [5.392, 12.79, 10.87], [6.713, 4.388, 7.52], [13.634, 14.404, 3.707], [5.344, 9.411, 1.527], [1.247, 13.444, 6.565], [5.257, 1.113, 11.512], [13.863, 14.292, 12.323], [11.709, 11.659, 13.302], [4.308, 9.702, 9.066], [10.239, 1.061, 4.962], [4.15, 2.898, 5.113], [4.074, 13.932, 5.673], [8.839, 11.845, 11.456], [14.289, 5.469, 9.023], [1.775, 7.75, 10.869]]}}, "run_times": ["melt and quench on a learned NEP in LAMMPS, and an anneal on PET-MAD-S 1.6, 6 runs (96 to 101 atoms): 1,195 to 1,603 s each on 4 vCPUs (AMD EPYC).", "r²SCAN+rVV10 relaxation in VASP, 6 runs (96 to 101 atoms): 426 to 4,192 s each on 16 vCPUs (AMD EPYC, Intel Xeon).", "r²SCAN response to a field in VASP, with no result: 213 s on 16 vCPUs (AMD EPYC).", "r²SCAN+rVV10 elastic constants in VASP, 6 runs (96 to 101 atoms): 764 to 1,962 s each on 16 vCPUs (AMD EPYC, Intel Xeon).", "HSE06 levels in VASP, 4 runs (96 to 101 atoms): 135 to 1,228 s each on 16 vCPUs (AMD EPYC, Intel Xeon).", "r²SCAN optical spectrum in VASP, 4 runs (96 to 101 atoms): 395 to 827 s each on 16 vCPUs (AMD EPYC).", "r²SCAN response to a field in VASP, 3 runs (99 to 101 atoms): 1,166 to 2,087 s each on 16 vCPUs (AMD EPYC, Intel Xeon).", "r²SCAN+rVV10 force constants in VASP, 3 runs (99 to 101 atoms): 440 to 1,199 s each on 16 vCPUs (AMD EPYC, Intel Xeon)."]}